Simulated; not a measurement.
{"formula": "ZrNi2Rh", "space_group": "P4/mmm", "property": "optical response and colour of a metal", "method": {"name": "r²SCAN", "program": "dft", "known_error": "In our tests on 21 metals, its reflectance near 633 nm missed the measured one by 4 percentage points in the median, but by 19 to 28 in copper, TiN and AuAl₂, and in an earlier test by 38 in VN."}, "notes": ["The spectrum is that of independent particles, without local fields or spin–orbit coupling. The free electrons' damping isn't calculated, but taken as 0.1 eV. The transitions between bands are smeared by 0.1 eV, and their lifetimes, which would smooth peaks and dips, are left out.", "A reflectance is a flat surface's at normal incidence, and the colour is that of its mirror reflection in daylight. They and ε are means over polarisations. The film is free-standing and has that mean ε, and the sunlight is AM1.5G. The sphere is far smaller than the wavelength, and a value for a range is a mean over photon energy.", "These are the figures of the magnetic order that is given, and can change much with that order. The plasma energy and colour can be far off if the moments are false.", "The lowest plasmon is taken as the first energy at which ε₁ rises through zero with an ε₂ under 2, or under 5 if that zero is sharp. The strongest peak of energy loss can lie far higher. Over 8 eV ε₁ often grazes zero, so the plasmon can be many eV wide, and another zero could have counted. Its energy hasn't been tested against measurement."], "caution": "The crystal's structure or ground state is in some doubt; see the notes after the results.", "structure": {"cell": {"a": 3.771, "c": 3.851}, "sites": [["Zr", "1a", 0, 0, 0], ["Ni", "2e", 0, 0.5, 0.5], ["Rh", "1c", 0.5, 0.5, 0]], "relaxed_in": "r²SCAN", "starting_structure": "a calculated one from the Alexandria database"}, "values": {"unscreened_plasma_energy_of_free_electrons_eV": 4.05, "least_unscreened_plasma_energy_over_polarisations_eV": 3.95, "polarisation_of_plasmon_and_onset": "none, as they are those of the mean ε", "lowest_plasmon_eV": 9.69, "interband_onset_eV": null, "reflectance_percent": {"450 nm": 64, "550 nm": 63, "633 nm": 58, "650 nm": 57}, "permittivity_at_633_nm": {"ε1": 24, "ε2": 34}, "interband_ε2": {"0.5 eV": 17, "0.75 eV": 21, "1 eV": 21, "1.25 eV": 20, "1.5 eV": 20, "2 eV": 36, "3 eV": 26, "5 eV": 11}, "colour_CIELAB": {"L*": 83, "a*": -2, "b*": -2, "C*": 3}, "sunlight_absorbed_by_an_opaque_piece_percent": 43, "daylight_through_a_10_nm_film_percent": 9, "width_of_hyperbolic_range_eV": 0.0, "absorption_of_a_small_sphere_in_water_um2_per_um3": {"400 to 700 nm": 7.0, "700 to 1350 nm": 2.9}, "mean_interband_ε2_from_800_to_2500_nm": 20}, "ground_state": {"method": "r²SCAN", "program": "dft", "energy_above_hull_meV_per_atom": 0, "magnetic_order": "ferromagnetic"}, "notes_on_the_results": {"notes": ["The free electrons' plasma energy is 4.05 eV (4.0 across c and 4.2 along c). The mean ε₁ first rises through zero at 0.66 eV, but with an ε₂ of 27 that is too damped to count as a plasmon. The lowest zero that is sharp, or has little loss, is the plasmon at 9.69 eV.", "Up to 8 eV, the mean ε₂ of the transitions between bands has a local peak of 43 at 2.5 eV. It is already over 1 at 0.3 eV, the lowest energy that is looked at, so no onset is given. A clear window, in which it stays under 1 just above the plasmon, is looked for only where the plasmon lies under 5 eV.", "At 633 nm, depending on the polarisation, it reflects 57% across c and 60% along c, a contrast of 3 points.", "The absorption of a small sphere of it in water has no strong, clear peak between 0.5 and 5 eV, but rises to 47 μm² per μm³ by 5 eV. The sphere's plasmon needs ε₁ near −3.5 and a small ε₂.", "From 2.21 eV to 2.57 eV, ε₁ is negative for one polarisation and positive for another, and that is the widest of several such stretches. But to count as hyperbolic it has to be larger in size than ε₂ in both, and no such range is 0.05 eV wide. Within that stretch it comes nearest at 2.44 eV, where ε is 16 + 47i across c and −6.6 + 29i along c.", "The remaining notes are on the crystal's structure and ground state.", "DFT often gives a metal weak moments that the real one lacks, so this one's may not be real."]}, "run_times": {"this_property": ["r²SCAN single point with independent-particle optics (4 atoms, 3,718 k-points, 1,859-point k-mesh for the optics, 71 bands, k·p interpolation between the k-points, spin-polarised): 1.7 min on 4 vCPUs (AMD EPYC)."]}}